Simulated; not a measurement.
{"formula": "TaFe4Pt", "space_group": "F-43m", "property": "relaxed structure and formation energy", "method": {"name": "r²SCAN", "program": "dft", "known_error": "On magnetic metals in our tests, it missed measured formation enthalpies by 0.08 eV per atom and volumes by 2% on average. Its competing phases and elements may have used one too. Put on one zero, their energies agreed within 0.13 meV per atom in nine of ten, but about one magnetic run in fifty ended in another state."}, "notes": ["A learned potential took the relaxation's first steps, and DFT finished it. No distortion of lower symmetry was looked for, except any that an order of spins or orbitals brings, so the crystal may be unstable against one.", "The values with spin–orbit coupling rest on a further run, with no atom moved and the spins started along c. All the others leave it out.", "The hull is built from a list of measured and predicted phases of these elements, in the same method. Most of those were relaxed by a learned potential and then loosely by DFT, which in a few left the potential's cell as it was.", "In our tests the cohesive energies of 22 transition metals missed by 0.4 eV per atom on average, and a compound carries its elements' errors in proportion.", "The states at the Fermi level are averaged over about 0.1 eV.", "The formation energy is relative to bcc Ta, ferromagnetic bcc Fe and fcc Pt.", "Our list of phases has no other structure of this formula, so none was compared.", "r²SCAN puts the magnetic metals Cr, Fe and Co too low in energy beside many of their compounds, so one that has been made can seem unstable, most of all where that element is among its competing phases. In our tests, the formation energies of CoSb, Co₂P, Zr₂Co, HfCo₂, FeGe, FeSi and Cr₃Si lay about 0.1 to 0.2 eV per atom above measured ones, but those of Pt's alloys with Cr or Fe (CrPt₃, FePt, FePt₃ and Fe₃Pt) lay about as far below.", "r²SCAN can give a metal moments that are too large, or that the real one lacks, and can choose the wrong order."], "structure": {"cell": {"a": 6.785}, "sites": [["Ta", "4a", 0, 0, 0], ["Fe", "16e", 0.6259, 0.6259, 0.6259], ["Pt", "4c", 0.25, 0.25, 0.25]], "relaxed_in": "r²SCAN", "before_relaxation": {"source": "a calculated one from the Alexandria database", "space_group": "F-43m", "cell": {"a": 6.742}, "sites": [["Ta", "4a", 0, 0, 0], ["Fe", "16e", 0.6248, 0.6248, 0.6248], ["Pt", "4c", 0.25, 0.25, 0.25]]}}, "values": {"formation_energy_eV_per_atom": -0.202, "energy_above_hull_meV_per_atom": 28, "cohesive_energy_eV_per_atom": 5.59, "band_gap_eV": 0.0, "states_at_fermi_level_per_eV_per_atom": 0.33, "unenhanced_sommerfeld_coefficient_mJ_per_K2_per_mol_of_atoms": 0.77, "density_g_per_cm3": 12.75, "volume_Å3_per_atom": 13.01, "magnetic_order": "ferrimagnetic", "kind_of_order_is_decided_in_this_method": true, "net_moment_μB_per_formula_unit": 9.18, "formation_energy_with_spin_orbit_eV_per_atom": -0.202, "band_gap_with_spin_orbit_eV": 0.0, "states_at_fermi_level_with_spin_orbit_per_eV_per_atom": 0.34, "dimensions_of_bonding": 3, "is_polar": false, "nearest_neighbours_Å": {"Fe–Fe": 2.38, "Fe–Pt": 2.81, "Ta–Fe": 2.81}, "neighbours": {"Ta": "12 Fe at 2.81 Å and 4 Pt at 2.94 Å", "Fe": "6 Fe (3 at 2.38 and 3 at 2.42 Å), 3 Ta at 2.81 Å and 3 Pt at 2.81 Å [icosahedron]", "Pt": "12 Fe at 2.81 Å and 4 Ta at 2.94 Å"}, "lowest_mixture_of_other_formulas": [{"formula": "Fe", "share_of_atoms": 0.667}, {"formula": "TaPt", "space_group": "P4/mmm", "share_of_atoms": 0.333, "formation_energy_eV_per_atom": -0.69, "structure_is_by_analogy": true}], "energy_above_that_mixture_meV_per_atom": 28}, "notes_on_the_results": {"notes": ["The relaxed crystal is itself among the listed phases, one from Alexandria."]}, "run_times": {"relaxation_and_ground_state": ["The learned potential PET-OMat, first guess at the structure, which DFT may not use (6 atoms): 22 s on 4 vCPUs (Intel Xeon).", "r²SCAN single point, 2 runs (6 atoms, spin-polarised): 11 s (5×5×5 k-mesh) and 15 s (432 k-points, light settings) on 4 vCPUs (AMD EPYC).", "r²SCAN relaxation (6 atoms, 8×8×8 k-mesh, spin-polarised, 5 steps): 18 s on 4 vCPUs (AMD EPYC).", "r²SCAN relaxation, 2 runs (spin-polarised): 20 s (12 atoms, 256 k-points, 6 steps) and 21 s (6 atoms, 8×8×8 k-mesh, 7 steps) on 16 vCPUs (AMD EPYC).", "r²SCAN single point, 10 runs: from 5 s (6 atoms, 432 k-points, light settings) to 38 s (12 atoms, 216 k-points, spin-polarised, light settings) on 4 vCPUs (AMD EPYC), summing to 3.3 min.", "r²SCAN single point (12 atoms, 500 k-points, spin-polarised): 21 s on 16 vCPUs (AMD EPYC).", "r²SCAN single point with band energies (6 atoms, 11×11×11 k-mesh, bands at 108 k-points, spin-polarised): 34 s on 4 vCPUs (AMD EPYC).", "r²SCAN single point with density of states (6 atoms, 6×6×6 k-mesh, 12×12×12 k-mesh for the density of states, spin-polarised): 16 s on 4 vCPUs (AMD EPYC).", "r²SCAN+SOC single point with density of states (6 atoms, 6×6×6 k-mesh, 12×12×12 k-mesh for the density of states): 49 s on 16 vCPUs (AMD EPYC).", "Together these used 51 vCPU-minutes."]}}